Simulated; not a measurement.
{"formula": "Cr3Si4", "space_group": "I4/mmm", "property": "plasma frequency and Fermi velocity", "method": {"name": "r²SCAN", "program": "The DFT code and BoltzTraP2 26.3.1", "known_error": "In our tests on 28 metals, its plasma frequencies missed the measured ones by 13% in the median and were mostly too high, most of all in the magnets Fe and FeSn, at 1.7 and 2.6 times the measured."}, "notes": ["BoltzTraP2 interpolated the bands from 1624 irreducible k-points. The sums over the Fermi surface are at 300 K, without spin–orbit coupling. The plasma frequency is Drude's, unscreened. All electrons are taken to have one mean free path λ, which isn't calculated. Correlations that make electrons heavier are left out.", "The remaining notes are on the crystal's structure and ground state.", "r²SCAN puts the magnetic metals Cr, Fe and Co too low in energy beside many of their compounds, so one that has been made can seem unstable, most of all where that element is among its competing phases."], "structure": {"cell": {"a": 3.023, "c": 17.748}, "sites": [["Cr", "2a", 0, 0, 0], ["Cr", "4e", 0, 0, 0.2906], ["Si", "4e", 0, 0, 0.1448], ["Si", "4e", 0, 0, 0.4312]], "relaxed_in": "r²SCAN", "starting_structure": "a calculated one from the Alexandria database"}, "values": {"plasma_frequency_eV": 2.32, "rms_fermi_velocity_1e5_m_per_s": 2.64, "resistivity_times_mean_free_path_1e-16_ohm_m2": 25.6, "lowest_plasma_frequency_eV": 1.69, "highest_plasma_frequency_eV": 2.58, "resistivity_times_mean_free_path_along_best_axis_1e-16_ohm_m2": 21.7, "resistivity_times_mean_free_path_along_worst_axis_1e-16_ohm_m2": 39.9}, "ground_state": {"method": "r²SCAN", "program": "dft", "energy_above_hull_meV_per_atom": 64, "magnetic_order": "none"}, "notes_on_the_results": {"notes": ["The plasma frequency is 2.58 eV in the ab plane and 1.69 along c, with a root mean square of 2.32. On their own k-mesh, these sums have 0.34 states per eV and atom at the Fermi level.", "The resistivity times λ is 21.7 × 10⁻¹⁶ Ω m² in the ab plane and 39.9 along c, with a harmonic mean of 25.6."]}, "run_times": {"this_property": ["r²SCAN single point with band energies, 5 runs (7 atoms, 675 k-points): from 9 s (bands at 108 k-points) to 15 s (bands at 320 k-points) on 4 vCPUs (AMD EPYC), summing to 64 s.", "r²SCAN single point with band energies, 2 runs (7 atoms, 675 k-points): 8 s (bands at 641 k-points) and 12 s (bands at 1,624 k-points) on 16 vCPUs (AMD EPYC).", "BoltzTraP2, band interpolation and Boltzmann transport, 4 runs (7 atoms, 4 bands): from 2 s (108 irreducible k-points) to 16 s (1,624 irreducible k-points) on 4 vCPUs (Intel Xeon), summing to 26 s.", "Together these used 11 vCPU-minutes."]}}